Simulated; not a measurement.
{"subject": "Segregation of N as an interstitial to the coincidence interface of C54 TiSi2(001) with N-terminated TiN(111)", "series": ["Guests as interstitials at the coincidence interface of C54 TiSi2(001) with N-terminated TiN(111), in which the guest changes", "N as an interstitial at the interfaces of TiSi2 (C54), in which the other material or the faces that meet changes"], "method": "Plane-wave PAW r²SCAN, at a cutoff of 510 eV, with no spin–orbit coupling, zero-point energy or entropy. The periodic cell has 253 sites and one guest for every 1.38 nm² of the interface, 12.6 Å from its images. Its size is fixed, and its second interface, whose atoms are held, is 11.9 Å away across the TiSi2. The learned potential PET-MAD proposed forms at the interface from 66 starts. r²SCAN relaxed 7 of those forms, mostly the likeliest to be lowest. The perfect crystal, in a cell of 96 sites, was searched likewise. The potential also started the guest on the host's sites, with that atom pushed into a hole or onto the face, and in further holes. Forms that DFT found lower from those are included. Throughout, the perfect crystal included, the guest is an added atom. It may prefer another sort of site, which isn't compared here. A guest beside a vacancy wasn't tried, and a large one may lie lower there. Nor was it tried on the sites of the TiN or inside that, where it may lie lower. Relaxations ran to 0.015 eV/Å, looser than the program's default, on 4 k-points with a Gaussian smearing of 0.25 eV. Each energy is a single point on 21 k-points, at a smearing of 0.15 eV, with a search for lower electronic states, extrapolated to no smearing. In those the program solves a few k-points and interpolates to the rest, which isn't its default, and the search's trials take a coarser mesh. The other cells' meshes are about as dense. The other methods are such single points on r²SCAN's lowest structures, scaled to their own volume of TiSi2: PBEsol (480 eV, lengths × 0.996) and RPBE (480 eV, lengths × 1.0114). Neighbours are an element's atoms up to 1.25 times as far as its nearest. A segregation energy is a form's energy less that of the guest's lowest form in the perfect crystal, so a negative one means that the interface binds it. Whether the guest would dissolve or precipitate isn't tested.", "known_errors": "In our tests on 6 cases at interfaces, twice the area moved the lowest segregation energy by 0.04 eV on average (8% of the mean size, and at most 0.11 eV), and the change in the work of separation by 0.07 eV on average (8% of the mean size, and at most 0.18 eV). Harder searches on other potentials found a form over 0.05 eV lower, in the bulk or at the interface, in none of 20 random cases, and on the faces in 4 of 20. None of those tests had a compound wire or SiO2. An added guest in a conducting compound has many forms. ", "lab_check": "Too few measurements could be compared to pass or fail our segregation energies at interfaces. Against the only one, a loosely measured enthalpy at Al's interface with Al₂O₃, r²SCAN bound the guest too weakly, by 57% of the measured size.", "clean_interface": {"method": "r²SCAN", "surface_cells_of_wire_and_partner": [7, 19], "angle_between_their_shortest_lattice_vectors_deg": 4.2, "wire_strain_percent": 0, "partner_principal_strains_percent": [-3.1, -3.6], "wire_thickness_A": 11.9, "partner_thickness_A": 9.1, "wire_atoms_in_a_full_layer": 21, "wire_atoms_added_at_the_interface": -6, "wires_outer_layers": [{"atoms": 15, "spacing_from_the_partners_first_layer_A": 1.25}], "pairs_across_the_interface": {"Si-N": {"shortest_A": 1.71, "within_2.18_A": {"pairs_per_nm2": 8.7, "mean_A": 1.79}}, "Si-Ti": {"shortest_A": 2.63, "within_3.25_A": {"pairs_per_nm2": 7.3, "mean_A": 2.9}}, "Ti-N": {"shortest_A": 1.96, "within_2.77_A": {"pairs_per_nm2": 17.4, "mean_A": 2.04}}, "Ti-Ti": {"shortest_A": 2.81, "within_3.84_A": {"pairs_per_nm2": 17.4, "mean_A": 2.94}}}, "parted_face": "The faces keep the interface's own arrangement or number of atoms, so they aren't both perfect.", "work_of_adhesion_against_a_perfect_face_J_m2": 3.46, "work_of_parting_one_layer_within_the_wire_J_m2": 2.88, "doubts": ["Some of these results are doubtful; see the notes after them."], "found_by": "learned potentials' searches over translations and the number of the wire's formula units, with the lowest forms relaxed in r²SCAN. The orientation and termination were chosen, and the interface was kept sharp.", "antisites": "The clean interface already has Ti on a site of the crystal's Si (0.5 Å from the plane) and Si on sites of the crystal's Ti (2.7 to 3.0 Å from the plane). Sites here are named by their atoms in the clean cell. So a guest or vacancy in such an atom's place is really on the other sublattice, and its binding includes that antisite's removal, while the other element in its place restores the crystal's order.", "notes_on_the_results": {"doubts": ["At this strain the bare N-terminated face is metastable. "]}}, "in_the_perfect_crystal": [{"form": "interstitial", "r²SCAN": {"nearest_site_of_the_clean_cell_A": 1.45, "guest_to_neighbours_A": {"Si": [1.74, 1.74], "Ti": [1.88, 2.3, 2.3]}, "guest_Voronoi_volume_A3": 9.1, "largest_move_of_the_host_A": 0.33, "guest_Bader_charge_e": -2.22}}, {"form": "interstitial", "r²SCAN": {"nearest_site_of_the_clean_cell_A": 1.62, "guest_to_neighbours_A": {"Si": [1.81, 1.84, 1.91], "Ti": [1.89, 2.32]}, "guest_Voronoi_volume_A3": 8.6, "largest_move_of_the_host_A": 0.32, "guest_Bader_charge_e": -2.31, "above_the_lowest_eV": 0.63}}], "at_the_interface": [{"form": "interstitial, 1.9 Å from the plane", "such_places_per_nm2": 0.73, "r²SCAN": {"nearest_site_of_the_clean_cell_A": 1.25, "guest_to_neighbours_A": {"Si": [1.8, 1.82, 1.82], "Ti": [2.24]}, "guest_Voronoi_volume_A3": 10.9, "largest_move_of_the_host_A": 1.11, "guest_Bader_charge_e": -2.35, "segregation_energy_eV": -1.8}}, {"form": "interstitial, 1.3 Å from the plane", "such_places_per_nm2": 0.73, "r²SCAN": {"nearest_site_of_the_clean_cell_A": 1.49, "guest_to_neighbours_A": {"Si": [1.73, 1.78], "Ti": [2.14, 2.22], "N": [2.31, 2.89]}, "guest_Voronoi_volume_A3": 10.4, "largest_move_of_the_host_A": 0.74, "guest_Bader_charge_e": -2.14, "segregation_energy_eV": -1.74}}, {"form": "interstitial, 1.8 Å from the plane", "such_places_per_nm2": 0.73, "r²SCAN": {"nearest_site_of_the_clean_cell_A": 1.62, "guest_to_neighbours_A": {"Si": [1.77, 1.83, 1.86], "Ti": [2.28, 2.59]}, "guest_Voronoi_volume_A3": 10.3, "largest_move_of_the_host_A": 0.3, "guest_Bader_charge_e": -2.32, "segregation_energy_eV": -1.58}}, {"form": "interstitial, 1.4 Å from the plane", "such_places_per_nm2": 0.73, "r²SCAN": {"nearest_site_of_the_clean_cell_A": 1.26, "guest_to_neighbours_A": {"Si": [1.71, 1.72, 1.78]}, "guest_Voronoi_volume_A3": 10.9, "largest_move_of_the_host_A": 0.46, "guest_Bader_charge_e": -2.38, "segregation_energy_eV": -1.5}}, {"form": "interstitial, 1.8 Å from the plane", "such_places_per_nm2": 0.73, "r²SCAN": {"nearest_site_of_the_clean_cell_A": 1.36, "guest_to_neighbours_A": {"Si": [1.71, 1.8, 1.82]}, "guest_Voronoi_volume_A3": 11.1, "largest_move_of_the_host_A": 0.46, "guest_Bader_charge_e": -2.34, "segregation_energy_eV": -1.46}}, {"form": "interstitial, 2.2 Å from the plane", "such_places_per_nm2": 0.73, "r²SCAN": {"nearest_site_of_the_clean_cell_A": 1.28, "guest_to_neighbours_A": {"Si": [1.81, 1.82, 1.82], "Ti": [2.18]}, "guest_Voronoi_volume_A3": 10.5, "largest_move_of_the_host_A": 0.76, "guest_Bader_charge_e": -2.33, "segregation_energy_eV": -1.44}}], "lowest_form": {"segregation_energy_eV": {"r²SCAN": -1.8, "PBEsol": -1.71}, "agreement": "The methods agree on the sign. In r²SCAN and PBEsol the interface binds the guest. They span 0.09 eV, or 5% of the largest."}, "cohesion": {"method": "The cell is parted between its two materials by 13 Å of vacuum, with a dipole correction, and relaxed. The change in the work of separation is the guest's energy on the faces less that in its lowest form at the interface (Rice and Wang's measure), so a positive one strengthens it and a negative one embrittles it. This is ideal brittle parting, with no plasticity, and it matters only as far as the guest gathers there. r²SCAN relaxed 8 of the potential's forms on the faces. The two materials stay joined at the cell's second interface.", "lab_check": "This sort missed its lab check, of the sign of a guest's effect on adhesion. With the guest in the lowest form that counted on either face, r²SCAN (in some cases r²SCAN+rVV10) had the right sign in 12 of 13 cases where it lowers a measured adhesion, and in 6 of 11 where it raises one (3 of 11 before we found values on oxides' faces unsound, and stopped counting them). With the guest kept on the wire's face those were 9 of 13 and 9 of 11. Most of the measurements are loose, and a bare face can be far more reactive than a real one.", "doubts": ["Some of these results are doubtful; see the notes after them."], "with_the_guest_on_the_face_of_the_wire": {"form": "added, 1.2 Å beneath the outermost plane of the face of TiSi2, though open to the vacuum", "r²SCAN": {"guest_to_neighbours_A": {"Si": [1.81], "Ti": [1.96, 2.0, 2.19, 2.22]}, "largest_move_of_the_host_A": 0.94, "guest_Bader_charge_e": -1.98, "change_in_work_function_eV": -0.04, "segregation_energy_eV": -2.76}, "change_in_work_of_separation_eV_per_guest": {"r²SCAN": -0.96, "PBEsol": -1.12}, "at_this_coverage": {"r²SCAN": {"J_m2": -0.11, "percent_of_the_clean_work": -2.6}}, "agreement": "The methods agree on the sign. In r²SCAN and PBEsol it lowers the work of separation of the interface. They span 0.16 eV, or 14% of the largest."}, "with_the_guest_on_the_face_of_the_other_material": {"form": "added, 2.1 Å beyond the outermost plane of the face of TiN", "r²SCAN": {"guest_to_neighbours_A": {"N": [1.09]}, "largest_move_of_the_host_A": 1.08, "guest_Bader_charge_e": 0.17, "change_in_work_function_eV": -0.6, "segregation_energy_eV": -0.29}, "change_in_work_of_separation_eV_per_guest": {"r²SCAN": 1.51, "PBEsol": 0.94}, "at_this_coverage": {"r²SCAN": {"J_m2": 0.18, "percent_of_the_clean_work": 4.1}}, "agreement": "The methods agree on the sign. In r²SCAN and PBEsol it raises the work of this parting, which isn't the easiest. They span 0.57 eV, or 38% of the largest."}, "notes_on_the_results": {"doubts": ["A form that counts on the faces moves three or more of the host's atoms by over 0.6 Å in this narrow cell, so its energy may depend on the coverage. ", "In r²SCAN and RPBE, on the faces, the cell without the guest is magnetic, which may be an artefact.", "The clean TiSi2 parts more easily within itself, so this isn't where the joint would break, and its own atoms may also gain by staying on the other face.", "So its faces are metastable, and the value of a guest that disturbs them is unsure by up to about 3.9 eV."]}}, "structure": {"about": "The lowest form at the interface, relaxed in r²SCAN, in Å, from the guest outwards. The interface is normal to z.", "cell": [[11.873, 4.132, 0.0], [2.315, 12.397, 0.0], [0.306, 0.094, 21.004]], "atoms": "N 0.00 0.00 0.00; Si -0.81 -0.85 1.36; Si -1.27 1.08 -0.74; Si 1.52 -0.40 -0.92; Ti -0.89 -1.75 -1.07; N 0.38 -0.83 2.60; Ti 0.69 2.47 1.34; N -0.81 1.89 2.48; Si -0.86 -0.35 -3.13; Si 2.08 2.41 -0.86; N -2.29 -0.52 2.34; Si -3.23 -0.55 -1.01; Si 1.38 1.01 -3.01; Si -0.39 3.40 -0.82; Si 1.45 -3.03 -1.07; N 2.08 1.63 2.48; Si 2.62 -2.16 1.26; Si -1.59 -3.20 0.93; Ti 0.57 0.90 3.66; Ti -2.25 2.85 1.20; Ti 1.51 -1.72 -3.17; Ti -0.96 2.32 -3.03; Ti -3.80 0.40 1.25; Si 3.97 0.83 -0.80; N 3.28 -1.07 2.49; Ti -1.11 -1.52 3.84; Ti 3.76 -1.82 -0.90; N -1.22 -3.18 2.63; Si -3.56 2.29 -1.20; N 1.72 -3.44 2.17; Si -0.52 -4.32 -0.80; Ti -2.23 1.13 3.68; Ti 1.77 -1.68 3.74; Ti 3.60 2.34 1.36; Si -0.86 -3.15 -3.16; Si -3.28 -3.05 -0.81; Si -3.35 0.81 -3.12; N -3.65 2.03 2.42; Ti -3.25 -1.82 -3.10; N 0.84 4.25 2.36; Si 3.92 -0.37 -3.04; Si 1.43 3.76 -2.94; Si 0.91 -4.76 1.21; Ti 4.84 -0.32 1.36; Ti 3.39 0.68 3.69; N -0.94 0.19 4.99; Ti -0.64 3.55 3.69; N 1.92 -0.04 4.96; Ti 3.81 2.36 -2.94; Ti -0.62 5.21 1.18; Si 0.25 -1.08 -5.28; Ti 2.16 3.33 3.75; N -2.04 4.43 2.46; Si 0.31 1.64 -5.21; N 0.31 -2.46 4.98; Ti -3.86 -1.30 3.80; Si 1.28 5.36 -0.84; Ti 0.16 -4.11 3.76; Ti -2.10 0.25 -5.23; N 0.67 2.58 4.97; Si 4.05 3.88 -0.75; N -4.15 -2.91 2.55; Si 1.56 -4.48 -3.11; Si 3.50 -4.35 -1.05; Ti 2.47 4.95 1.34; N 5.02 1.42 2.51; Ti 2.65 0.26 -5.16; N -5.22 -0.41 2.54; Si 3.86 -3.10 -3.11; Si -3.24 3.84 -3.01; Si -1.02 4.93 -3.00; Si -5.36 -1.95 1.62; Ti -5.61 -1.82 -0.83; N 3.72 4.00 2.52; Ti -2.73 -3.94 3.69; Si 4.77 -3.66 0.84; N -2.57 -2.27 5.02; N -2.18 2.81 4.94; Si -2.00 -2.47 -5.27; Si -3.07 -4.36 -3.14; N -3.78 0.40 4.95; Ti 0.41 -0.78 6.19; Ti -4.13 -4.55 1.24; Ti -3.53 3.69 3.64; Si -2.15 2.98 -5.13; Ti 4.73 -1.95 3.73; N 4.58 -3.60 2.56; Ti -5.10 1.31 3.65; Si -5.64 -0.43 -3.02; Si 2.75 -2.45 -5.28; N 3.19 -2.67 4.94; Si 2.60 3.01 -5.14; Ti 3.11 -4.34 3.72; Ti 0.34 -3.84 -5.27; N 3.55 2.36 4.97; Ti -0.84 1.86 6.22; Ti -0.85 -5.85 -3.01; Si -3.13 -5.73 -1.22; N -2.82 -5.55 2.43; Ti 2.05 1.65 6.19; Ti -2.46 -0.55 6.27; Ti 0.28 4.41 -5.13; N 4.79 -0.26 4.99; Si 3.76 5.05 -3.02; Si -4.54 -1.12 -5.19; Ti 0.85 5.92 3.60; Ti 5.03 3.11 3.75; Si -4.45 1.66 -5.18; N -1.32 -4.84 4.95; Ti -1.20 -3.15 6.23; Ti 3.32 -1.01 6.19; Si -5.66 -3.21 -2.99; N -0.60 5.20 4.95; N 1.59 -5.05 4.95; Ti 1.69 -3.39 6.21; Si -5.71 -4.51 -0.87; Si 5.06 -1.16 -5.17; N 2.27 4.98 4.96; Si 5.07 1.66 -5.16; Ti 0.39 0.29 -7.48; N 0.54 0.92 7.43; Ti -3.71 2.05 6.20; N 2.49 6.66 2.48; Ti 3.80 6.50 -0.94; Ti 0.79 4.25 6.24; N -5.42 -1.99 5.02; Si -2.07 -5.26 -5.22; N -1.07 -1.51 7.48; Si -1.98 1.71 -7.25; Ti -5.60 -3.68 3.82; Si 0.36 -2.38 -7.39; Si -2.09 -1.18 -7.39; Ti 3.83 5.64 3.74; N 1.81 -1.72 7.40; Ti -4.45 -3.84 -5.17; Si 0.35 3.03 -7.25; N -2.32 1.12 7.46; Si 2.74 1.68 -7.24; Ti -2.10 4.46 6.22; Si 6.19 4.98 -0.79; Si 2.70 -1.13 -7.43; N -4.20 -4.63 4.99; Ti -4.04 -2.95 6.26; Ti 4.94 1.42 6.24; N -5.67 -5.28 2.52; Ti -5.31 -0.33 6.22; N 3.43 0.70 7.43; Si 2.70 5.83 -5.18; Ti 3.67 4.02 6.26; N -0.72 3.53 7.48; Ti 5.02 4.39 -5.15; N 2.15 3.31 7.47; Ti -4.36 -6.30 3.64; N 0.19 -4.13 7.43; Ti 4.57 -3.58 6.20; N -3.94 -1.28 7.50; Si 5.56 6.48 0.89; Ti -4.43 0.25 -7.37; N 5.21 4.74 4.97; Ti -2.06 -3.90 -7.46; Ti -2.01 4.40 -7.20; Ti -5.59 -5.96 -2.93; Si -5.27 -6.88 -0.37; N 5.35 6.40 2.59; Ti -0.95 0.15 8.69; Ti 2.74 -3.89 -7.40; Ti 1.91 -0.04 8.61; Ti -2.80 -5.57 6.26; Si -4.39 -2.42 -7.32; N -2.70 -3.90 7.50; Ti 5.09 0.24 -7.38; Ti 2.69 4.42 -7.35; Ti 0.34 -2.46 8.65; N 4.67 -1.91 7.50; Si -4.47 2.97 -7.27; Si 0.34 -5.25 -7.36; N -3.60 3.75 7.45; N 3.06 -4.32 7.43; Ti 0.64 2.56 8.74; Si 0.39 5.76 -7.29; Si 5.01 2.98 -7.29; Ti 2.41 6.61 6.19; Si -4.36 -6.59 -5.07; Ti -2.54 -2.22 8.77; Ti -2.24 2.78 8.72; Ti 6.23 6.46 -2.98; Ti -3.80 0.40 8.73; N 5.06 3.08 7.47; N 0.88 5.90 7.49; Si -0.92 1.28 -9.46; Ti 3.15 -2.65 8.71; Ti 3.52 2.39 8.71; Si -2.98 -0.15 -9.39; Ti 1.56 2.34 -9.49; Ti -0.92 -1.75 -9.71; N 0.52 -0.78 9.87; Si 1.54 -0.61 -9.79; Ti 4.76 -0.21 8.75; Si -4.45 -5.33 -7.15; Si -0.76 3.67 -9.26; N -0.85 1.77 9.81; Ti -1.34 -4.81 8.67; Ti -5.68 -5.33 6.28; N -5.58 -3.65 7.50; Si 1.46 -3.14 -9.44; N 2.03 1.60 9.76; N 3.76 5.68 7.46; Si 5.01 7.13 -5.19; Ti 1.58 -5.03 8.67; Ti -0.67 5.19 8.78; N -2.38 -0.61 9.97; Ti -3.20 2.41 -9.47; Ti 2.27 4.97 8.72; Si 3.93 1.22 -9.45; Ti 5.26 6.40 6.19; N -5.79 -7.02 4.98; N 3.18 -0.90 9.93; Ti -5.44 -1.97 8.73; N -1.07 -3.23 9.95; N 1.68 -3.41 9.83; Si 5.14 5.80 -7.28; Ti 4.00 -1.96 -9.67; N -3.73 2.06 9.78; Si -3.74 -3.48 -9.39; N -4.31 -6.28 7.51; Si -0.94 -4.44 -9.69; Ti -4.22 -4.59 8.78; Si 3.87 3.72 -9.43; Si 1.50 5.17 -9.49; N 6.80 7.13 4.94; Ti 5.16 4.77 8.68; N -2.24 4.42 10.02; N -4.04 -2.83 10.03; N 4.94 1.46 9.92; Ti -5.67 -1.83 -9.53; N 0.76 4.23 10.38; N 3.66 4.04 9.87; N -5.32 -0.22 9.99; N 6.67 5.48 7.47; N 4.49 -3.57 9.98; Ti -3.24 -5.95 -9.31; N -2.79 -5.55 9.79; Ti -6.77 -8.01 -5.16; Si -6.75 -6.65 -7.31; Si -5.58 -5.04 -9.39; Ti 3.99 6.44 -9.52; Si 6.21 4.94 -9.54; N 2.36 6.61 10.35; Ti -5.85 -6.99 8.75; N -5.81 -5.25 9.92; N 5.27 6.44 9.76; Si -5.38 -7.43 -9.35; Ti 6.75 7.16 8.68; Si 6.38 7.78 -9.46"}, "notes_on_the_results": {"doubts": ["In RPBE, at the interface, there's no value. Another form or spin state lies over 0.05 eV below r²SCAN's lowest there, in that method."]}, "run_times": ["relaxations with the learned potential PET-MAD, which propose the guest's sites, 4 runs (96 to 253 atoms): 178 to 982 s each on 16 vCPUs (AMD EPYC, Intel Xeon).", "r²SCAN relaxation, 11 runs (96 to 97 atoms): 71 to 420 s each on 8 vCPUs (AMD EPYC, Intel Xeon).", "r²SCAN single point, with a search for lower electronic states, in the DFT code, 3 runs (96 to 97 atoms): 318 to 489 s each on 8 vCPUs (AMD EPYC).", "PBEsol stresses of the perfect crystal, for its lattice, in the DFT code (6 atoms): 76 s on 16 vCPUs (AMD EPYC).", "PBEsol single point, with a search for lower electronic states, in the DFT code, 2 runs (96 to 97 atoms): 182 to 287 s each on 8 vCPUs (AMD EPYC).", "RPBE stresses of the perfect crystal, for its lattice, in the DFT code (6 atoms): 59 s on 16 vCPUs (AMD EPYC).", "RPBE single point, with a search for lower electronic states, in the DFT code, 2 runs (96 to 97 atoms): 148 to 249 s each on 8 vCPUs (AMD EPYC).", "r²SCAN relaxation, 18 runs (253 to 254 atoms): 19 to 74 s each on one H100.", "r²SCAN relaxation, 10 runs (253 to 254 atoms): 307 to 1,122 s each on 16 vCPUs (AMD EPYC, AMD EPYC 9755, Intel Xeon).", "r²SCAN single point, with a search for lower electronic states, in the DFT code, 6 runs (253 to 254 atoms): 686 to 1,314 s each on 32 vCPUs (AMD EPYC, Intel Xeon).", "r²SCAN single point, with a search for lower electronic states, in the DFT code, 5 runs (253 to 254 atoms): 59 to 180 s each on one H100.", "PBEsol single point, with a search for lower electronic states, in the DFT code, 5 runs (253 to 254 atoms): 39 to 71 s each on one H100.", "PBEsol single point, with a search for lower electronic states, in the DFT code (253 atoms): 901 s on 32 vCPUs (Intel Xeon).", "RPBE single point, with a search for lower electronic states, in the DFT code, 5 runs (253 to 254 atoms): 38 to 85 s each on one H100.", "RPBE single point, with a search for lower electronic states, in the DFT code (253 atoms): 505 s on 32 vCPUs (AMD EPYC).", "r²SCAN single point, with a search for lower electronic states, in the DFT code, in which at least one calculation stopped for want of memory (253 atoms): 2,854 s on 32 vCPUs (Intel Xeon)."]}